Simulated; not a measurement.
{"material": "P4₂/nmc HfO₂(001) on R-3c InF₃(10-14)", "family": "junctions of semiconductors and insulators", "design": {"substrate": "InF3", "film": "HfO2 P4_2/nmc", "fit": 1}, "method": "One abrupt interface between two stoichiometric slabs in vacuum, at 0 K, with the film strained to the substrate. Indices are on the axes of each space group's standard setting. Each crystal was relaxed beforehand in r²SCAN+rVV10 in VASP. The learned potential PET-MAD ranked its faces and endings, and with D3 chose the arrangement, and but for magnetic metals and some other magnets set the film's thinning and inner displacements and each slab's far face, which DFT holds as they are. r²SCAN+rVV10 in our DFT code (PAW, 480 eV, dipole correction) relaxed up to 6 Å on each side of the interface, and the same atoms of each slab alone, for up to three pairs of endings. The values are those of the pair with the highest work of separation less the cost of its two cuts, which is the potential's less what the bare slabs gain in DFT. Band edges are those of the unstrained bulk crystals in HSE06, plus any spin–orbit shift from r²SCAN in VASP, lined up by the atoms' potentials in each slab's middle, and followed to the interface along any field there.", "check_against_measurements": {"summary": "The valence offsets were compared with published measurements on 103 pairs, whatever face was measured, and the conduction offsets on 40, many of them derived from measured gaps. They were 0.91 and 0.93 eV off (root mean square). Half of the valence offsets were within 0.38 eV, but 19 missed by over 1 eV, and the worst by 3.9 eV. Sorted afterwards, those with a face that is said to be made neutral by a partly filled plane, or with a warning of a field, did no better than predicting no change, and those with a gap of over 6 eV were about 1.2 eV off. The work and the dipole are unchecked. About a fifth of the library was added after this comparison: most of its magnets, ordered alloys and semimetals, every crystal of over 24 atoms, and those with Pr, Nd or a noble gas.", "properties": {"valence offset": {"bar": "missed, with a mean error in a change of 0.92 eV, against a bar of 0.35 and 1.76 for predicting no change", "least_change_taken_as_resolved": "0.95 eV"}, "conduction offset": {"bar": "missed, with a mean error in a change of 0.70 eV, against a bar of 0.35 and 1.42 for predicting no change", "least_change_taken_as_resolved": "0.95 eV"}}}, "known_limit": "Our DFT code often warns that a k-mesh, which is shifted off Γ, lacks the crystal's symmetry. For 107 bulk crystals with that warning, the HSE06 gaps were within 0.1 eV of VASP's. Its effect on the slabs is untested.", "warnings": ["Nothing tests how far the two crystals would react in time, or whether this interface could be grown. Other faces, endings or oxygen contents can give very different values."], "caution": "Some of these results are doubtful; see the notes after them.", "substrate": {"formula": "InF3", "space_group": "R-3c", "lattice_lengths_A": [5.083, 5.083, 14.821], "face": "(10-14)", "cells_in_the_ending": 1, "outer_planes_before_relaxing": "F₂, In₂F₂ at 1.0 Å, F₂ at 1.9 Å, F₂ at 2.8 Å", "on_the_relaxed_bare_face": "each element's outermost atom lies at a depth of 0.0 Å for F and 1.5 Å for In", "hse06_gap_eV": 6.44, "r2scan_rvv10_gap_without_spin_orbit_coupling_eV": 5.04, "spin_orbit_coupling_included": true, "bare_ionisation_energy_eV": 12.34, "bare_electron_affinity_eV": 5.9}, "film": {"formula": "HfO2", "space_group": "P4_2/nmc", "lattice_lengths_A": [3.564, 3.564, 5.152], "face": "(001)", "cells_in_the_ending": 1, "outer_planes_before_relaxing": "O, Hf at 1.0 Å, O at 2.1 Å, O at 2.6 Å", "on_the_relaxed_bare_face": "each element's outermost atom lies at a depth of 0.0 Å for O and 0.9 Å for Hf", "note": "The lattice lengths are the unstrained crystal's, and the bare levels the strained film's.", "hse06_gap_eV": 6.3, "r2scan_rvv10_gap_without_spin_orbit_coupling_eV": 5.16, "spin_orbit_coupling_included": true, "bare_ionisation_energy_eV": 9.02, "bare_electron_affinity_eV": 2.71}, "fit": "6 cells of HfO₂(001) on 2 of InF₃(10-14), with [110] along [1-210], in 78.0 Å² and 238 atoms; the film is strained by +1.5% and +0.8% in the plane and −0.3% along its normal", "values": {"valence_offset_eV": 1.93, "conduction_offset_eV": 1.8, "work_of_separation_J_per_m2": 2.1, "shortest_distance_across_A": 2.08, "interface_dipole_eV": -1.39, "alignment": "staggered (type II), with the lower conduction edge in InF₃ and the higher valence edge in HfO₂"}, "standard_errors": {}, "definitions": {"valence_offset_eV": "The film's valence edge less the substrate's.", "conduction_offset_eV": "The film's conduction edge less the substrate's.", "work_of_separation_J_per_m2": "The energy to part the interface into two relaxed slabs, with the film still strained.", "shortest_distance_across_A": "The shortest distance between an atom of the substrate and one of the film.", "interface_dipole_eV": "How far joining raises the film's levels against the substrate's, from where a common vacuum level puts them."}, "search": ["the learned potential PET-MAD, with D3's dispersion, relaxed 32 placings, and has a work of separation of 1.96 J/m² for this one", "InF₃ ends, before relaxing and in one cell of its face, in F₂, In₂F₂ at 1.0 Å, F₂ at 1.9 Å, F₂ at 2.8 Å", "HfO₂ ends, before relaxing and in one cell of its face, in O, Hf at 1.0 Å, O at 2.1 Å, O at 2.6 Å"], "other_endings": [], "bonding": "shortest distance across 2.08 Å (Hf–F, the film's atom first); contacts within 1.17 times their covalent radii and 0.7 Å of both atoms' shortest: Hf–F 11.5 per nm² at 2.08–2.36 Å, O–In 7.7 per nm² at 2.10–2.24 Å", "structure": {"cell_A": [[5.083, 0.0, 0.0], [0.0, 15.343, 0.0], [0.0, 0.0, 51.2]], "symbols": "F F In In F F F F F F In In F F F F F F In In F F F F F F In In F F F F F F In In F F F F F F In In F F F F F F In In F F F F F F In In F F F F F F In In F F F F F F In In F F F F F F In In F F F F F F In In F F F F F F In In F F F F F F In In F F F F O Hf O O Hf O O Hf O O Hf O O Hf O O Hf O O Hf O O Hf O O Hf O O Hf O O Hf O O Hf O O Hf O O Hf O O Hf O O Hf O O Hf O O Hf O O Hf O O Hf O O Hf O O Hf O O Hf O O Hf O O Hf O O Hf O O Hf O O Hf O O Hf O O Hf O O Hf O O Hf O O Hf O O Hf O O Hf O O Hf O O Hf O O Hf O O Hf O O Hf O O Hf O O Hf O", "substrate_atoms": 112, "positions_from_the_learned_potential_A": [[1.12, 3.41, 6.67], [3.95, 7.29, 6.71], [5.02, 6.64, 8.19], [0.07, 2.79, 8.18], [0.83, 0.86, 8.31], [4.27, 4.7, 8.28], [3.44, 2.08, 9.1], [1.65, 5.92, 9.1], [4.16, 6.97, 10.05], [0.93, 3.14, 10.03], [2.57, 2.33, 11.0], [2.51, 6.17, 11.0], [3.33, 4.26, 11.02], [1.75, 0.43, 11.02], [0.84, 5.42, 11.95], [4.25, 1.59, 11.95], [1.67, 2.64, 12.86], [3.41, 6.48, 12.86], [0.0, 5.71, 13.83], [0.0, 1.87, 13.83], [0.81, 7.63, 13.83], [4.28, 3.79, 13.83], [3.41, 1.11, 14.8], [1.67, 4.94, 14.8], [4.21, 6.01, 15.69], [0.87, 2.17, 15.69], [2.54, 1.4, 16.66], [2.54, 5.24, 16.66], [3.35, 3.32, 16.66], [1.74, 7.16, 16.66], [0.87, 4.47, 17.63], [4.21, 0.64, 17.63], [1.67, 1.7, 18.53], [3.41, 5.54, 18.53], [0.0, 4.77, 19.5], [0.0, 0.94, 19.5], [0.81, 6.69, 19.5], [4.28, 2.85, 19.5], [3.41, 0.17, 20.46], [1.67, 4.0, 20.46], [4.25, 5.05, 21.4], [0.85, 1.26, 21.39], [2.51, 0.48, 22.36], [2.54, 4.34, 22.33], [3.25, 2.42, 22.45], [1.8, 6.27, 22.41], [0.97, 3.75, 23.6], [4.2, 7.31, 23.5], [1.63, 0.54, 24.29], [3.5, 4.68, 24.19], [0.06, 4.33, 25.35], [5.07, 15.3, 25.47], [1.09, 6.16, 25.28], [0.51, 2.08, 25.92], [3.58, 8.48, 26.54], [3.51, 3.5, 26.57], [1.12, 11.08, 6.67], [3.95, 14.97, 6.71], [5.02, 14.31, 8.19], [0.07, 10.46, 8.18], [0.83, 8.53, 8.31], [4.27, 12.37, 8.28], [3.44, 9.76, 9.1], [1.65, 13.59, 9.1], [4.16, 14.64, 10.05], [0.93, 10.81, 10.03], [2.57, 10.0, 11.0], [2.51, 13.84, 11.0], [3.33, 11.93, 11.02], [1.75, 8.1, 11.02], [0.84, 13.09, 11.95], [4.25, 9.26, 11.95], [1.67, 10.31, 12.86], [3.41, 14.15, 12.86], [0.0, 13.38, 13.83], [0.0, 9.54, 13.83], [0.81, 15.3, 13.83], [4.28, 11.46, 13.83], [3.41, 8.78, 14.8], [1.67, 12.61, 14.8], [4.21, 13.68, 15.69], [0.87, 9.84, 15.69], [2.54, 9.08, 16.66], [2.54, 12.91, 16.66], [3.35, 10.99, 16.66], [1.74, 14.83, 16.66], [0.87, 12.14, 17.63], [4.21, 8.31, 17.63], [1.67, 9.38, 18.53], [3.41, 13.21, 18.53], [0.0, 12.44, 19.5], [0.0, 8.61, 19.5], [0.81, 14.36, 19.5], [4.28, 10.53, 19.5], [3.41, 7.84, 20.46], [1.67, 11.68, 20.46], [4.22, 12.78, 21.37], [0.86, 8.79, 21.4], [2.65, 8.18, 22.31], [2.51, 12.01, 22.27], [3.34, 10.11, 22.13], [1.74, 13.93, 22.2], [0.83, 11.23, 23.18], [4.1, 0.07, 23.65], [1.85, 8.67, 24.14], [3.23, 12.41, 24.15], [4.91, 11.57, 24.98], [0.18, 8.03, 25.12], [0.57, 13.44, 24.71], [4.26, 9.71, 24.5], [3.61, 13.69, 26.67], [1.67, 10.96, 25.88], [3.29, 3.59, 44.53], [4.56, 2.31, 43.6], [3.29, 1.03, 42.69], [3.29, 3.59, 41.93], [2.0, 2.33, 40.98], [3.29, 1.06, 39.99], [3.29, 3.63, 39.37], [4.55, 2.34, 38.38], [3.28, 1.06, 37.35], [3.28, 3.61, 36.83], [2.01, 2.34, 35.81], [3.28, 1.06, 34.78], [3.28, 3.62, 34.26], [4.55, 2.34, 33.24], [3.52, 0.86, 32.23], [3.28, 3.45, 31.69], [2.22, 2.19, 30.44], [3.76, 1.09, 29.6], [3.47, 3.64, 29.09], [4.89, 2.44, 27.99], [3.83, 0.87, 26.99], [3.29, 8.7, 44.53], [4.56, 7.42, 43.6], [3.29, 6.14, 42.69], [3.29, 8.7, 41.93], [2.0, 7.44, 40.98], [3.29, 6.18, 39.99], [3.29, 8.74, 39.37], [4.55, 7.45, 38.38], [3.28, 6.17, 37.35], [3.28, 8.73, 36.83], [2.01, 7.45, 35.81], [3.28, 6.17, 34.78], [3.28, 8.73, 34.26], [4.55, 7.45, 33.24], [3.45, 6.0, 32.23], [3.3, 8.58, 31.68], [2.15, 7.33, 30.51], [3.7, 6.23, 29.63], [3.38, 8.87, 29.04], [4.79, 7.55, 28.19], [3.97, 6.07, 26.99], [0.75, 6.15, 44.53], [2.01, 4.87, 43.6], [0.75, 3.58, 42.69], [0.75, 6.15, 41.93], [4.54, 4.88, 40.98], [0.75, 3.62, 39.99], [0.75, 6.18, 39.37], [2.01, 4.89, 38.38], [0.74, 3.61, 37.35], [0.74, 6.17, 36.83], [4.55, 4.89, 35.81], [0.74, 3.62, 34.78], [0.74, 6.17, 34.26], [2.01, 4.89, 33.24], [0.68, 3.65, 32.29], [0.93, 6.09, 31.56], [4.63, 4.7, 30.75], [0.82, 3.49, 29.73], [1.29, 6.34, 28.79], [2.57, 5.02, 27.93], [0.94, 4.06, 27.2], [3.29, 13.82, 44.53], [4.56, 12.54, 43.6], [3.29, 11.26, 42.69], [3.29, 13.82, 41.93], [2.0, 12.55, 40.98], [3.29, 11.29, 39.99], [3.29, 13.86, 39.37], [4.55, 12.56, 38.38], [3.28, 11.28, 37.35], [3.28, 13.84, 36.83], [2.01, 12.56, 35.81], [3.28, 11.29, 34.78], [3.28, 13.85, 34.26], [4.55, 12.56, 33.24], [3.49, 11.11, 32.22], [3.29, 13.68, 31.72], [2.32, 12.36, 30.46], [3.98, 11.45, 29.66], [3.58, 13.87, 29.19], [4.97, 12.72, 28.14], [4.16, 11.2, 26.97], [0.75, 11.26, 44.53], [2.01, 9.98, 43.6], [0.75, 8.7, 42.69], [0.75, 11.26, 41.93], [4.54, 10.0, 40.98], [0.75, 8.74, 39.99], [0.75, 11.3, 39.37], [2.01, 10.01, 38.38], [0.74, 8.73, 37.35], [0.74, 11.28, 36.83], [4.55, 10.01, 35.81], [0.74, 8.73, 34.78], [0.74, 11.29, 34.26], [2.01, 10.01, 33.24], [0.71, 8.74, 32.29], [1.03, 11.16, 31.52], [4.63, 9.85, 30.75], [0.77, 8.62, 29.73], [1.52, 11.47, 28.62], [2.49, 10.05, 27.53], [0.99, 8.63, 27.01], [0.75, 1.03, 44.53], [2.01, 15.1, 43.6], [0.75, 13.81, 42.69], [0.75, 1.03, 41.93], [4.54, 15.11, 40.98], [0.75, 13.85, 39.99], [0.75, 1.07, 39.37], [2.01, 15.12, 38.38], [0.74, 13.84, 37.35], [0.74, 1.05, 36.83], [4.55, 15.12, 35.81], [0.74, 13.85, 34.78], [0.74, 1.06, 34.26], [2.01, 15.12, 33.24], [0.67, 13.89, 32.31], [1.01, 0.96, 31.52], [4.66, 14.94, 30.79], [0.98, 13.78, 29.74], [1.34, 1.27, 28.65], [2.54, 15.12, 28.0], [0.96, 14.23, 27.14]], "relaxed_positions_A": [[1.12, 3.41, 6.67], [3.95, 7.29, 6.71], [5.02, 6.64, 8.19], [0.07, 2.79, 8.18], [0.83, 0.86, 8.31], [4.27, 4.7, 8.28], [3.44, 2.08, 9.1], [1.65, 5.92, 9.1], [4.16, 6.97, 10.05], [0.93, 3.14, 10.03], [2.57, 2.33, 11.0], [2.51, 6.17, 11.0], [3.33, 4.26, 11.02], [1.75, 0.43, 11.02], [0.84, 5.42, 11.95], [4.25, 1.59, 11.95], [1.67, 2.64, 12.86], [3.41, 6.48, 12.86], [0.0, 5.71, 13.83], [0.0, 1.87, 13.83], [0.81, 7.63, 13.83], [4.28, 3.79, 13.83], [3.41, 1.11, 14.8], [1.67, 4.94, 14.8], [4.21, 6.01, 15.69], [0.87, 2.17, 15.69], [2.54, 1.4, 16.66], [2.54, 5.24, 16.66], [3.35, 3.32, 16.66], [1.74, 7.16, 16.66], [0.87, 4.47, 17.63], [4.21, 0.64, 17.63], [1.67, 1.7, 18.53], [3.41, 5.54, 18.53], [0.0, 4.77, 19.5], [0.0, 0.94, 19.5], [0.81, 6.69, 19.5], [4.28, 2.85, 19.5], [3.41, 0.17, 20.46], [1.67, 4.0, 20.46], [4.18, 5.01, 21.37], [0.87, 1.3, 21.33], [2.49, 0.5, 22.37], [2.46, 4.35, 22.38], [3.22, 2.44, 22.47], [1.79, 6.31, 22.37], [0.88, 3.9, 23.72], [4.23, 7.37, 23.5], [1.2, 0.82, 23.99], [3.4, 4.79, 24.19], [-0.07, 4.65, 25.44], [5.19, 15.2, 25.49], [1.14, 6.33, 25.3], [1.46, 1.28, 26.52], [3.6, 8.39, 26.5], [3.67, 3.36, 26.53], [1.12, 11.08, 6.67], [3.95, 14.97, 6.71], [5.02, 14.31, 8.19], [0.07, 10.46, 8.18], [0.83, 8.53, 8.31], [4.27, 12.37, 8.28], [3.44, 9.76, 9.1], [1.65, 13.59, 9.1], [4.16, 14.64, 10.05], [0.93, 10.81, 10.03], [2.57, 10.0, 11.0], [2.51, 13.84, 11.0], [3.33, 11.93, 11.02], [1.75, 8.1, 11.02], [0.84, 13.09, 11.95], [4.25, 9.26, 11.95], [1.67, 10.31, 12.86], [3.41, 14.15, 12.86], [0.0, 13.38, 13.83], [0.0, 9.54, 13.83], [0.81, 15.3, 13.83], [4.28, 11.46, 13.83], [3.41, 8.78, 14.8], [1.67, 12.61, 14.8], [4.21, 13.68, 15.69], [0.87, 9.84, 15.69], [2.54, 9.08, 16.66], [2.54, 12.91, 16.66], [3.35, 10.99, 16.66], [1.74, 14.83, 16.66], [0.87, 12.14, 17.63], [4.21, 8.31, 17.63], [1.67, 9.38, 18.53], [3.41, 13.21, 18.53], [0.0, 12.44, 19.5], [0.0, 8.61, 19.5], [0.81, 14.36, 19.5], [4.28, 10.53, 19.5], [3.41, 7.84, 20.46], [1.67, 11.68, 20.46], [4.22, 12.79, 21.35], [0.88, 8.8, 21.38], [2.67, 8.2, 22.32], [2.51, 12.02, 22.28], [3.35, 10.13, 22.07], [1.76, 13.95, 22.12], [0.83, 11.24, 23.16], [3.76, -0.04, 23.92], [1.86, 8.78, 24.1], [3.27, 12.45, 24.12], [4.95, 11.65, 24.99], [0.21, 8.2, 25.1], [0.71, 13.46, 24.56], [4.22, 9.81, 24.48], [3.73, 13.74, 26.53], [1.69, 10.93, 25.85], [3.39, 3.53, 44.47], [4.66, 2.25, 43.55], [3.39, 0.96, 42.63], [3.39, 3.53, 41.88], [2.1, 2.26, 40.92], [3.39, 1.0, 39.94], [3.39, 3.56, 39.32], [4.65, 2.27, 38.32], [3.38, 0.99, 37.3], [3.38, 3.55, 36.78], [2.11, 2.27, 35.75], [3.38, 1.0, 34.73], [3.38, 3.55, 34.21], [4.65, 2.27, 33.18], [3.48, 0.89, 32.14], [3.42, 3.44, 31.64], [2.29, 2.11, 30.54], [3.78, 1.08, 29.54], [3.71, 3.6, 29.05], [5.08, 2.35, 28.03], [4.08, 0.89, 26.96], [3.39, 8.64, 44.47], [4.66, 7.36, 43.55], [3.39, 6.08, 42.63], [3.39, 8.64, 41.88], [2.1, 7.38, 40.92], [3.39, 6.11, 39.94], [3.39, 8.68, 39.32], [4.65, 7.39, 38.32], [3.38, 6.11, 37.3], [3.38, 8.66, 36.78], [2.11, 7.39, 35.75], [3.38, 6.11, 34.73], [3.38, 8.67, 34.21], [4.65, 7.39, 33.18], [3.55, 5.96, 32.16], [3.36, 8.55, 31.63], [2.23, 7.3, 30.45], [3.77, 6.17, 29.57], [3.41, 8.8, 28.99], [4.83, 7.48, 28.15], [4.0, 5.92, 26.95], [0.85, 6.08, 44.47], [2.11, 4.8, 43.55], [0.85, 3.52, 42.63], [0.85, 6.08, 41.88], [4.64, 4.82, 40.92], [0.85, 3.56, 39.94], [0.85, 6.12, 39.32], [2.11, 4.83, 38.32], [0.84, 3.55, 37.3], [0.84, 6.11, 36.78], [4.65, 4.83, 35.75], [0.84, 3.55, 34.73], [0.84, 6.11, 34.21], [2.11, 4.83, 33.18], [0.81, 3.58, 32.2], [1.02, 6.05, 31.5], [4.75, 4.66, 30.69], [1.1, 3.55, 29.62], [1.35, 6.27, 28.69], [2.59, 4.85, 27.94], [1.07, 3.85, 27.01], [3.39, 13.75, 44.47], [4.66, 12.48, 43.55], [3.39, 11.19, 42.63], [3.39, 13.76, 41.88], [2.1, 12.49, 40.92], [3.39, 11.23, 39.94], [3.39, 13.79, 39.32], [4.65, 12.5, 38.32], [3.38, 11.22, 37.3], [3.38, 13.78, 36.78], [2.11, 12.5, 35.75], [3.38, 11.22, 34.73], [3.38, 13.78, 34.21], [4.65, 12.5, 33.18], [3.53, 11.09, 32.15], [3.34, 13.68, 31.64], [2.36, 12.33, 30.43], [3.98, 11.39, 29.59], [3.53, 13.87, 29.07], [4.98, 12.7, 28.13], [4.17, 11.2, 26.92], [0.85, 11.2, 44.47], [2.11, 9.92, 43.55], [0.85, 8.64, 42.63], [0.85, 11.2, 41.88], [4.64, 9.93, 40.92], [0.85, 8.67, 39.94], [0.85, 11.23, 39.32], [2.11, 9.94, 38.32], [0.84, 8.66, 37.3], [0.84, 11.22, 36.78], [4.65, 9.94, 35.75], [0.84, 8.67, 34.73], [0.84, 11.22, 34.21], [2.11, 9.94, 33.18], [0.78, 8.7, 32.22], [1.06, 11.14, 31.49], [4.69, 9.82, 30.7], [0.79, 8.53, 29.69], [1.51, 11.39, 28.61], [2.53, 10.05, 27.53], [1.01, 8.65, 27.01], [0.85, 0.97, 44.47], [2.11, 15.03, 43.55], [0.85, 13.75, 42.63], [0.85, 0.97, 41.88], [4.64, 15.05, 40.92], [0.85, 13.79, 39.94], [0.85, 1.01, 39.32], [2.11, 15.06, 38.32], [0.84, 13.78, 37.3], [0.84, 0.99, 36.78], [4.65, 15.06, 35.75], [0.84, 13.78, 34.73], [0.84, 1.0, 34.21], [2.11, 15.06, 33.18], [0.73, 13.87, 32.26], [0.95, 0.98, 31.59], [4.72, 14.92, 30.7], [0.91, 13.64, 29.75], [1.29, 1.05, 28.97], [2.57, 15.24, 27.87], [1.1, 14.05, 27.13]], "largest_force_eV_per_A": 0.031}, "notes_on_the_results": {"warnings": ["The joined cell has rearranged, moving an atom of F in InF₃ by 2.7 Å, and another search could end elsewhere.", "The crystals have begun to react or mix, and the values include that. These atoms have lost at least half of their shortest bonds to their own crystal, and are bonded to the other: 1 F of InF₃ (from In to Hf).", "The calculated cell of InF₃ differs in shape from its measured one by over 5%, so the fit and the strains may not be the real crystal's."]}, "run_times": ["structure search with the learned potential PET-MAD and D3 (238 atoms): 940 s on 16 vCPUs (AMD EPYC).", "r²SCAN+rVV10 potentials and edges of a bulk crystal in our DFT code, 2 runs (6 to 8 atoms): 4 to 10 s each on 16 vCPUs (AMD EPYC).", "HSE06 band edges of a bulk crystal in our DFT code, 2 runs (6 to 8 atoms): 7 to 8 s each on 16 vCPUs (AMD EPYC, Intel Xeon).", "r²SCAN+rVV10 relaxation of a slab in our DFT code, 3 runs (112 to 238 atoms): 151 to 3,271 s each on 16 vCPUs (AMD EPYC, Intel Xeon).", "r²SCAN+rVV10 single point of a slab in our DFT code, 3 runs (112 to 238 atoms): 70 to 398 s each on 16 vCPUs (Intel Xeon)."]}